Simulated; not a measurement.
{"formula": "CaGeSe2", "space_group": "Pm", "property": "electric field gradients and quadrupole couplings", "method": {"name": "r²SCAN+rVV10", "program": "dft", "known_error": "In our tests on 74 crystals, 83 quadrupole couplings of various elements lay typically 10% from the measured ones, and within 25% four times in five, though small ones can be far off."}, "notes": ["The gradients are for atoms at rest. Vzz is the tensor's principal value of largest size. A coupling is the size of eQVzz/h, for the isotope's tabulated quadrupole moment Q (Stone, IAEA, INDC(NDS)-0833, 2021). A site's number counts its element's sites in the structure's order."], "caution": "The crystal's structure or ground state is in some doubt; see the notes after the results.", "values": {"sites": {"Ca": {"Vzz_1e21_V_per_m2": -0.38, "asymmetry": 0.41, "Vzz_axis": "along a", "isotope": "43Ca", "quadrupole_coupling_size_MHz": 0.372, "highest_NQR_line_MHz": 0.078}, "Ge": {"Vzz_1e21_V_per_m2": -2.75, "asymmetry": 0.2, "isotope": "73Ge", "quadrupole_coupling_size_MHz": 13.0, "highest_NQR_line_MHz": 2.17}, "Se1": {"Vzz_1e21_V_per_m2": -19.9, "asymmetry": 0.46}, "Se2": {"Vzz_1e21_V_per_m2": 19.4, "asymmetry": 0.16}}}, "structure": {"cell": {"a": 4.203, "b": 4.056, "c": 5.879, "beta": 91.19}, "sites": [["Ca", "1a", 0, 0, 0], ["Ge", "1b", 0.4433, 0.5, 0.5369], ["Se", "1a", 0.0406, 0, 0.5036], ["Se", "1b", 0.4957, 0.5, 0.9758]], "relaxed_in": "r²SCAN+rVV10", "starting_structure": "a calculated one from the Alexandria database"}, "ground_state": {"method": "r²SCAN+rVV10", "program": "dft", "energy_above_hull_meV_per_atom": 37, "magnetic_order": "none"}, "notes_on_the_results": {"notes": ["The remaining notes are on the crystal's structure and ground state.", "At its size, the gap in r²SCAN+rVV10 is typically 20 to 40% too narrow, by our tests, and can be under half the real one."]}, "run_times": {"this_property": ["r²SCAN+rVV10 single point with electric field gradients (4 atoms, 392 k-points): 17 s on 4 vCPUs (AMD EPYC)."]}}